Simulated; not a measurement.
{"formula": "LiRuF6", "space_group": "R-3", "property": "surface energy and band edges", "of": {"face": "(1 0 -1 4)", "termination": "F, with F at 0.66 Å beneath it as cut"}, "method": {"name": "r²SCAN on a slab, with HSE06 for the band edges that are marked so", "program": "dft", "known_error": "Magnets with a gap are untested, and on ten faces of other crystals ionisation energies were on average 0.8 eV too low in r²SCAN and 0.4 eV off in HSE06, and up to 1.7 and 1.1 too low."}, "notes": ["The slab was started in the crystal's magnetic order, and no other was tried at the face.", "The band edges are the crystal's own, and leave out the face's states in the gap.", "The moments are sizes, for each element's outermost atoms, however deep those lie. Each is within a sphere whose radius is about 0.4 of its atom's shortest bond, so a change in that bond at the face changes the value by that alone.", "The cut isn't flat, but goes round some atoms.", "The cut breaks 10.8 Li–F (2.01 Å) bonds per nm², for the two new faces together.", "The slab's atoms weren't shaken in DFT, so any distortion that orders the orbitals at the face may have been missed. In our tests with a U on six faces whose ions have a choice of orbitals, shaking lowered two surface energies, by 12 and 23%.", "The slab is bare and stoichiometric. A learned potential (PET-OMat) chose its cut and starting positions, from which r²SCAN relaxed it, with its middle held. A reconstruction may have been missed.", "The remaining notes are on the crystal's structure and ground state.", "r²SCAN can choose the wrong magnetic order, or give one to a crystal that really has none."], "caution": "The crystal's structure or ground state is in some doubt; see the notes after the results.", "values": {"surface_energy_J_per_m2": 0.24, "ionisation_energy_eV": 9.19, "electron_affinity_eV": 7.18, "ionisation_energy_hse06_eV": 10.59, "electron_affinity_hse06_eV": 6.96, "gap_at_face_eV": 1.36, "filled_surface_states_above_valence_top_eV": 0.51, "empty_surface_states_below_conduction_bottom_eV": 0.13, "tensile_surface_stress_averaged_over_directions_N_per_m": 0.1, "outer_atoms_move_out_from_slab_middle_A": {"F": 0.06}, "moment_within_spheres_of_topmost_atoms_μB": {"Ru": 1.57}, "their_moment_within_spheres_in_the_crystal_μB": {"Ru": 1.62}}, "structure": {"cell": {"a": 5.026, "c": 13.505}, "sites": [["Li", "3a", 0, 0, 0], ["Ru", "3b", 0, 0, 0.5], ["F", "18f", 0.0141, 0.3831, 0.2467]], "relaxed_in": "r²SCAN", "starting_structure": "a calculated one from the Materials Project", "slab": {"atoms": 48, "thickness_A": 16.0, "surface_cell": {"a": 5.03, "b": 7.35, "gamma": 90.0}}}, "ground_state": {"method": "r²SCAN", "program": "dft", "energy_above_hull_meV_per_atom": 0, "magnetic_order": "antiferromagnetic"}, "notes_on_the_results": {"notes": ["The remaining notes are on the crystal's structure and ground state.", "Without a U, the gap in r²SCAN of a compound with moments on an open d shell can be several times too narrow.", "The ground state leaves out spin–orbit coupling, which is strong on Ru, and can change or remove the moments, and with them the order and any gap."]}, "run_times": {"this_property": ["The learned potential PET-OMat, first guess at the structure, which DFT may not use (16 atoms): 24 s on 4 vCPUs (AMD EPYC).", "The learned potential PET-OMat, screening and relaxations of candidate slabs, 4 runs: from 1.7 min (at most 96 atoms, 1 face) to 8.2 min (at most 96 atoms, 13 faces) on 16 vCPUs, summing to 19 min.", "r²SCAN relaxation in a fixed cell (32 atoms, 12 k-points, spin-polarised, cell with vacuum, 6 steps): 3.0 min on 4 vCPUs (Intel Xeon Platinum 8259CL).", "r²SCAN single point, 2 runs (spin-polarised): 23 s (16 atoms, 4×4×4 k-mesh) and 97 s (32 atoms, 16 k-points, cell with vacuum) on 4 vCPUs (Intel Xeon).", "r²SCAN relaxation in a fixed cell, 5 runs (spin-polarised, cell with vacuum): from 38 s (48 atoms, 12 k-points, 6 steps) to 1.8 min (80 atoms, 8 k-points, 5 steps) on 16 vCPUs, summing to 5.3 min.", "r²SCAN single point, 10 runs (spin-polarised): from 7 s (16 atoms, 72 k-points) to 95 s (80 atoms, 12 k-points, cell with vacuum) on 16 vCPUs, summing to 6.1 min.", "r²SCAN single point with band energies, 3 runs (spin-polarised, cell with vacuum): from 54 s (48 atoms, 12 k-points, bands at 29 k-points) to 3.0 min (80 atoms, 12 k-points, bands at 29 k-points) on 16 vCPUs, summing to 4.9 min.", "r²SCAN single point with band energies (16 atoms, 32 k-points, bands at 1 k-point, spin-polarised): 11 s on 4 vCPUs (Intel Xeon).", "HSE06 single point (16 atoms, 32 k-points, spin-polarised): 18 s on 16 vCPUs (AMD EPYC).", "HSE06 single point, 3 runs (spin-polarised, cell with vacuum): from 78 s (32 atoms, 6 k-points) to 3.0 min (48 atoms, 6 k-points) on 16 vCPUs (Intel Xeon), summing to 5.7 min.", "Together these used 11 vCPU-hours.", "These runs were for 3 cuts of its faces together."]}}